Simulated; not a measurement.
{"formula": "KMgScS3", "space_group": "P2_1/m", "property": "electric field gradients and quadrupole couplings", "method": {"name": "r²SCAN+rVV10", "program": "dft", "known_error": "In our tests on 74 crystals, 83 quadrupole couplings of various elements lay typically 10% from the measured ones, and within 25% four times in five, though small ones can be far off."}, "notes": ["The gradients are for atoms at rest. Vzz is the tensor's principal value of largest size. A coupling is the size of eQVzz/h, for the isotope's tabulated quadrupole moment Q (Stone, IAEA, INDC(NDS)-0833, 2021). A site's number counts its element's sites in the structure's order.", "The remaining notes are on the crystal's structure and ground state.", "The gap in r²SCAN+rVV10 is typically 20 to 30% too narrow, by our tests."], "values": {"sites": {"K": {"Vzz_1e21_V_per_m2": -0.55, "asymmetry": 0.59, "isotope": "39K", "quadrupole_coupling_size_MHz": 0.805, "highest_NQR_line_MHz": 0.425}, "Mg": {"Vzz_1e21_V_per_m2": 1.03, "asymmetry": 0.5, "isotope": "25Mg", "quadrupole_coupling_size_MHz": 4.94, "highest_NQR_line_MHz": 1.42}, "Sc": {"Vzz_1e21_V_per_m2": 1.66, "asymmetry": 0.73, "Vzz_axis": "at 17° to its shortest bond (to S)", "isotope": "45Sc", "quadrupole_coupling_size_MHz": 8.84, "highest_NQR_line_MHz": 1.79}, "S1": {"Vzz_1e21_V_per_m2": -1.55, "asymmetry": 0.28, "isotope": "33S", "quadrupole_coupling_size_MHz": 2.6, "highest_NQR_line_MHz": 1.32}, "S2": {"Vzz_1e21_V_per_m2": 0.89, "asymmetry": 0.53, "isotope": "33S", "quadrupole_coupling_size_MHz": 1.5, "highest_NQR_line_MHz": 0.784}, "S3": {"Vzz_1e21_V_per_m2": 2.17, "asymmetry": 0.41, "isotope": "33S", "quadrupole_coupling_size_MHz": 3.64, "highest_NQR_line_MHz": 1.87}}}, "structure": {"cell": {"a": 8.344, "b": 3.911, "c": 9.393, "beta": 108.13}, "sites": [["K", "2e", 0.2176, 0.25, 0.2366], ["Mg", "2e", 0.09, 0.25, 0.6151], ["Sc", "2e", 0.6667, 0.25, 0.1246], ["S", "2e", 0.1223, 0.25, 0.8736], ["S", "2e", 0.5284, 0.25, 0.8487], ["S", "2e", 0.7883, 0.25, 0.4558]], "relaxed_in": "r²SCAN+rVV10", "starting_structure": "a calculated one from the Open Quantum Materials Database"}, "ground_state": {"method": "r²SCAN+rVV10", "program": "dft", "energy_above_hull_meV_per_atom": 108, "magnetic_order": "none"}, "run_times": {"this_property": ["r²SCAN+rVV10 single point with electric field gradients (12 atoms, 144 k-points): 5 s on 16 vCPUs (AMD EPYC)."]}}